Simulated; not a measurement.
{"formula": "MgPu2Br6", "space_group": "C2/m", "property": "relaxed structure and formation energy", "method": {"name": "r²SCAN+rVV10", "program": "dft", "known_error": "On compounds of Pa to Cm in our tests, with or without rVV10, it missed over 50 measured formation enthalpies by 0.07 to 0.08 eV per atom and 147 volumes by 2.2% on average."}, "notes": ["The values with spin–orbit coupling rest on a further run, with no atom moved and the spins started along c. All the others leave it out. With Pa to Cm we haven't tested the coupling's effect on the formation energy against measurement, and it can differ much between functionals and between programs.", "The hull is built from a list of measured and predicted phases of these elements, in the same method. Most of those were relaxed by a learned potential and then loosely by DFT, which in a few left the potential's cell as it was.", "In our tests the cohesive energies of Th to Cm missed by up to 1 eV per atom.", "The density takes Pu's mass number as 244.", "A label such as Br1 counts that element's sites, in the structure's order.", "Our list of phases has no other structure of this formula, so none was compared.", "A partly filled 5f shell has several states in r²SCAN, and a calculation can end in one that is up to 0.1 eV per atom above the lowest, with another gap and another ranking of the magnetic orders. In our tests, r²SCAN put plutonium's dihalides, Pu₂Cl₅ and Pu₂Br₅ 50 to 150 meV per atom below mixtures of the metal and the trihalide. That is doubtful, since a study of the phase diagram of Pu and PuCl₃ found no lower chloride (Los Alamos report LADC-5728).", "The moments on plutonium are the spins alone, without the orbital moment, which opposes the spin and is usually as large or larger. The real moments on plutonium, and their order, may be quite different, or they may vanish. With five 5f electrons plutonium's real moment is about 1 μB at most, and with six it is zero, so a larger spin here doesn't mean a larger real moment.", "Plutonium has no stable isotope, so this crystal is radioactive.", "Its two gaps alone don't show whether spin–orbit coupling has inverted the bands.", "r²SCAN+rVV10 can choose the wrong magnetic order, or give one to a crystal that really has none."], "caution": "Some of these results are doubtful; see the notes after them.", "structure": {"cell": {"a": 15.332, "b": 3.89, "c": 9.582, "beta": 106.21}, "sites": [["Mg", "2a", 0, 0, 0], ["Pu", "4i", 0.3256, 0, 0.642], ["Br", "4i", 0.0207, 0, 0.2908], ["Br", "4i", 0.3147, 0, 0.3308], ["Br", "4i", 0.375, 0, 0.9712]], "relaxed_in": "r²SCAN+rVV10", "before_relaxation": {"source": "a calculated one from the Alexandria database", "space_group": "C2/m", "cell": {"a": 16.285, "b": 3.989, "c": 10.065, "beta": 107.95}, "sites": [["Mg", "2a", 0, 0, 0], ["Pu", "4i", 0.3333, 0, 0.646], ["Br", "4i", 0.023, 0, 0.2813], ["Br", "4i", 0.2992, 0, 0.3427], ["Br", "4i", 0.3817, 0, 0.9651]]}}, "values": {"formation_energy_eV_per_atom": -1.735, "energy_above_hull_meV_per_atom": 55, "cohesive_energy_eV_per_atom": 3.75, "band_gap_eV": 0.21, "gap_is_direct": true, "least_direct_gap_eV": 0.21, "density_g_per_cm3": 6.0, "volume_Å3_per_atom": 30.49, "magnetic_order": "ferromagnetic", "kind_of_order_is_decided_in_this_method": false, "net_moment_μB_per_formula_unit": 12.0, "formation_energy_with_spin_orbit_eV_per_atom": -1.689, "band_gap_with_spin_orbit_eV": 0.13, "dimensions_of_bonding": 2, "is_polar": false, "nearest_neighbours_Å": {"Mg–Br": 2.69, "Pu–Br": 2.94}, "neighbours": {"Mg": "6 Br (4 at 2.69 and 2 at 2.71 Å) [MgBr₆ octahedron]", "Pu": "6 Br at 2.94 to 3.03 Å and 2 Pu at 3.61 Å [PuBr₆ octahedron, angles 80 to 105°]", "Br1": "1 Mg at 2.71 Å and 2 Pu at 2.98 Å", "Br2": "3 Pu (1 at 2.94 and 2 at 2.97 Å)", "Br3": "2 Mg at 2.69 Å (93° apart) and 1 Pu at 3.03 Å"}, "shortest_distances_of_other_pairs_Å": {"Mg–Mg": 3.89}, "lowest_mixture_of_other_formulas": [{"formula": "Pu2Br5", "space_group": "P2_1/m", "share_of_atoms": 0.778, "formation_energy_eV_per_atom": -1.935, "structure_is_by_analogy": true}, {"formula": "MgBr2", "space_group": "P-3m1", "share_of_atoms": 0.167, "formation_energy_eV_per_atom": -1.71, "structure_is_from": "the Materials Project"}, {"formula": "Mg", "share_of_atoms": 0.056}], "energy_above_that_mixture_meV_per_atom": 55}, "notes_on_the_results": {"notes": ["DFT reaches this structure both by itself and after a learned potential has taken the relaxation's first steps. No distortion of lower symmetry was looked for, except any that an order of spins or orbitals brings, so the crystal may be unstable against one.", "Through its 6 Br, Mg shares edges with 2 Mg and 4 Pu. Through its 6 Br, Pu shares edges with 2 Mg and 4 Pu.", "The strongest bonds, judged by their lengths, form layers, and the shortest contact between those is Br–Br at 3.81 Å.", "The formation energy is relative to hcp Mg, distorted δ-Pu (not its usual form, antiferromagnetic in r²SCAN+rVV10, unlike the real metal) and solid Br₂.", "The magnetic order is undecided, since the lowest states are too close to rank with confidence.", "The band gap is direct, at a point near k = (1, 0.42, −0.5). Both edges of the gap belong to the majority spin. The valence bands are as high at a point near k = (0.03, 0.42, −0.06), to within 0.01 eV. r²SCAN puts the filled 5f levels of plutonium too high and the empty ones too low, so the real gap may be much wider than r²SCAN's, as it was by 1.5 to 2 eV in our tests of three dioxides. Here k is in the reciprocal axes of the conventional cell."]}, "run_times": {"relaxation_and_ground_state": ["The learned potential PET-OMat, first guess at the structure, which DFT may not use (9 atoms): 9 s on 4 vCPUs (Intel Xeon).", "r²SCAN+rVV10 single point, 6 runs (9 atoms, spin-polarised): from 70 s (64 k-points, light settings) to 3.0 min (60 k-points, light settings) on 4 vCPUs (Intel Xeon), summing to 12 min.", "r²SCAN+rVV10 single point, 15 runs (spin-polarised): from 17 s (9 atoms, 80 k-points, light settings) to 2.5 min (18 atoms, 30 k-points, light settings) on 16 vCPUs, summing to 17 min.", "r²SCAN+rVV10 relaxation, 7 runs (spin-polarised): from 43 s (9 atoms, 36 k-points, 2 steps) to 2.8 min (9 atoms, 36 k-points, 7 steps) on 16 vCPUs, summing to 12 min.", "r²SCAN+rVV10 single point with band energies, 3 runs (9 atoms, spin-polarised): from 45 s (60 k-points, bands at 19 k-points) to 82 s (160 k-points, bands at 138 k-points) on 16 vCPUs (Intel Xeon), summing to 3.1 min.", "r²SCAN+rVV10+SOC single point with band energies, 2 runs (9 atoms, 60 k-points): 3.0 min (bands at 19 k-points) and 7.0 min (with a search for the band edges over many further k-points) on 16 vCPUs (Intel Xeon).", "Together these used 12 vCPU-hours."]}}